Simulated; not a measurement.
{"formula": "TlCd2NpO6", "space_group": "R3", "property": "band gap", "method": {"name": "HSE06, without phonons or spin–orbit coupling, but for the values that name the coupling", "program": "dft", "known_error": "In our three tests on gaps that end in an empty f level, HSE06 without spin–orbit coupling lay 0 to 1.1 eV above the measured optical gap."}, "notes": ["The change that spin–orbit coupling makes to the gap is from HSE06 made self-consistent with it.", "Coordinates of k are in the reciprocal axes of the conventional cell."], "values": {"band_gap_eV": 1.96, "gap_type": "indirect", "valence_top_at": "zone-boundary point k = (0.5, 0, 0.5)", "conduction_bottom_at": "Γ", "least_direct_gap_eV": 2.0, "least_direct_gap_at": "zone-boundary point k = (0.5, 0, 0.5)", "band_gap_with_spin_orbit_eV": 1.73, "least_direct_gap_with_spin_orbit_eV": 1.77}, "structure": {"cell": {"a": 5.816, "c": 15.953}, "sites": [["Tl", "3a", 0, 0, 0], ["Cd", "3a", 0, 0, 0.2057], ["Cd", "3a", 0, 0, 0.7299], ["Np", "3a", 0, 0, 0.5269], ["O", "9b", 0.013, 0.3063, 0.461], ["O", "9b", 0.0911, 0.7159, 0.2734]], "relaxed_in": "r²SCAN", "starting_structure": "a calculated one from the Alexandria database"}, "ground_state": {"method": "r²SCAN", "program": "dft", "energy_above_hull_meV_per_atom": 138, "band_gap_eV": 0.66, "band_gap_with_spin_orbit_eV": 0.52, "magnetic_order": "none"}, "notes_on_the_results": {"notes": ["The coupling changes the ground state's gap by at most a third, and on average narrows its direct gaps by under a third of the least one, so the bands are taken not to be inverted by it."]}, "run_times": {"this_property": ["HSE06 single point with band energies (10 atoms, 100 k-points, bands at 2 k-points): 82 s on 16 vCPUs (Intel Xeon).", "HSE06+SOC single point with band energies (10 atoms, 100 k-points, bands at 2 k-points): 8.3 min on 16 vCPUs (Intel Xeon).", "Together these used 2.6 vCPU-hours."]}}